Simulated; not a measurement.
{"formula": "Bi2S3", "space_group": "Pnma", "property": "point defect", "of": {"defect": "Zr on Bi's site", "site": ["Bi", "4c", 0.0133, 0.25, 0.1743]}, "method": {"name": "r²SCAN+rVV10 supercell at one k-point, searched from several starting structures in PBEsol, corrected for its size, and set against HSE06's band edges", "program": "VASP 6.6.1, with our DFT code for the band edges and the permittivity, and pydefect 0.10.1 for the correction", "known_error": "Twenty donors' levels were 0.15 eV from measured ones on average, but the seven deeper than 0.1 eV were 0.4 off and the worst 1.4; formation energies were 0.5 eV off for Schottky and Frenkel pairs, nearly all in halides, and a like calculation of neutral oxygen vacancies was 0.8 eV off."}, "notes": ["Charges from +2 to −1 were calculated, in a supercell of 60 atoms whose images lie 11.1 Å apart. There, at one mean-value k-point, away from Γ, VASP relaxed twelve defect structures with PBEsol, and then, with r²SCAN+rVV10, the best at each charge that the defect held. A relaxation stops, often at its first step in the second functional, once it is predicted to gain under 4 meV more in the first or 8 meV in the second, and that gain is counted. One that runs out of steps may have up to 50 meV left. The size correction (after Kumagai and Oba) uses a static permittivity of 19 to 95 by axis. Of two sites it is on the one that is lowest at a charge of +1, by 0.18 eV in PBEsol. Its other charges were started only there, and on another site its levels may differ.", "Where Zr has a partly filled d or f shell, its levels are less sure, since r²SCAN misplaces such a shell.", "The remaining notes are on the crystal's structure and ground state.", "Without spin–orbit coupling, the gap in r²SCAN+rVV10 of a compound of Pb, Bi or Po can be far wider than the real one, as it is in PbTe and Bi₂Te₃.", "With spin–orbit coupling a gap in r²SCAN+rVV10 is usually too narrow, so it needn't be nearer the real one than the gap without."], "caution": "Some of these results are doubtful; see the notes after them.", "structure": {"cell": {"a": 11.361, "b": 3.987, "c": 11.076}, "sites": [["Bi", "4c", 0.0133, 0.25, 0.1743], ["Bi", "4c", 0.3393, 0.25, 0.9672], ["S", "4c", 0.0491, 0.25, 0.6286], ["S", "4c", 0.2141, 0.25, 0.3067], ["S", "4c", 0.3784, 0.25, 0.5572]], "relaxed_in": "r²SCAN+rVV10", "starting_structure": "a measured one from the Crystallography Open Database"}, "values": {"host_band_gap_eV": 1.99, "stable_charges": [2, 1, -1], "further_charges_may_be_stable": true, "transition_levels": [{"charges": "+2/+1", "above_valence_band_eV": 0.32, "below_conduction_band_eV": 1.66}, {"charges": "+1/-1", "above_valence_band_eV": 1.92, "below_conduction_band_eV": 0.07}], "formation_energy_with_fermi_level_at_valence_band_top_eV": {"+2": -1.25, "+1": -0.93, "-1": 2.91}, "formation_energy_with_fermi_level_in_mid_gap_eV": 0.06, "growth_for_these_energies": {"favours_the_defect": "most", "chemical_potentials_from_elements_at_0_K_eV": {"Zr": -3.88, "Bi": 0.0}, "in_equilibrium_with": ["elemental Bi", "solid ZrS₂ from the Materials Project"]}, "unpaired_electrons": {"+2": 1, "+1": 0, "-1": 0}, "capture_of_a_carrier": {"charge_before": 2, "captures": "electron", "zero_phonon_line_eV": 1.66, "relaxation_energy_eV": 0.24, "mean_phonon_energy_meV": 22, "huang_rhys_factor": 10.7, "classical_barrier_to_nonradiative_capture_eV": 2.09, "emission_peak_if_radiative_eV": 1.42, "emission_width_at_300_K_eV": 0.27}}, "ground_state": {"method": "r²SCAN+rVV10", "program": "our DFT code", "energy_above_hull_meV_per_atom": 0, "magnetic_order": "none"}, "notes_on_the_results": {"notes": ["Aligned by the mean electrostatic potential, HSE06's valence-band top lies 0.29 eV below r²SCAN+rVV10's, and its conduction-band bottom 0.09 eV above r²SCAN+rVV10's, whose gap is 1.60 eV with the supercell's settings. These values leave out spin–orbit coupling, which narrows the ground state's gap by 0.47 eV. Unless it is said below, a deep level stays put while those edges move, so its depth changes by that edge's shift.", "The level (+1/−1) takes more than one electron at once, but there the charge 0 lies 0.06 eV higher by a hydrogen-like estimate, so near that a negative U isn't shown.", "At a charge of +1, it has 7 S at 2.56 to 2.91 Å, where Bi had 6 S at 2.68 to 3.04 Å. At a charge of +2, with one unpaired electron and 54% of the atoms' spin on three S, it has 7 S at 2.54 to 2.79 Å, where Bi had 6 S at 2.68 to 3.04 Å, and lies 0.4 Å off the site. At a charge of −1, it has 7 S at 2.59 to 2.85 Å, where Bi had 6 S at 2.68 to 3.04 Å, and lies 0.3 Å off the site, and one Bi atom has moved 0.9 Å off its site.", "At a charge of +2 the defect can capture an electron from the conduction-band bottom, which frees 1.66 eV. The atoms then move, by 2.7 amu^½ Å in mass-weighted distance, and give 0.24 eV to phonons, so the emission peaks at 1.42 eV. Of that relaxation, 0.09 eV is the correction for the cell's size, mostly for the ions' polarisation beyond it. The motion and its forces are only those within the cell. By the forces that set off that motion, the phonons' mean energy is 22 meV, and so the Huang–Rhys factor is 11. That makes the band 0.17 eV wide at half its height in the cold, and 0.27 eV at 300 K. The two states' parabolas cross 2.1 eV up, which is the classical barrier to capture without light. Any error in HSE06's gap passes into these energies. Stiff modes rule the phonons' mean energy, so the Huang–Rhys factor is a lower bound. In our tests in GaN, this method's emission peaks were 0.15 to 0.9 eV too low.", "With the Fermi level less than 0.93 eV above the valence-band top its energy is below zero, so it would form until it had pushed the Fermi level back.", "The level (+1/−1) lies so near the conduction-band bottom that the charge −1 may not be stable. Places off the site weren't searched at a charge of +1, and so small an ion may lie lower at one. Only the nearest neighbours are listed, so longer bonds may be left out.", "The remaining notes are on the crystal's structure and ground state.", "Only estimates put some other structures of this formula higher, so one may still be lower. They rest partly on a stored DFT result in ABINIT's r²SCAN, shifted by a fit to the scale of our DFT code's r²SCAN+rVV10, and partly on a structure that a learned potential relaxed, and DFT didn't."]}, "run_times": {"this_property": ["Our DFT code, r²SCAN single point, 2 runs (20 atoms): 8 s (20 k-points) and 15 s (90 k-points) on 4 vCPUs (AMD EPYC).", "Our DFT code, r²SCAN single point with band energies, 3 runs (20 atoms, 20 k-points): from 5 s (bands at 22 k-points) to 7 s (bands at 44 k-points) on 16 vCPUs (AMD EPYC), summing to 19 s.", "Our DFT code, r²SCAN single point with band energies, 3 runs (20 atoms): from 9 s (20 k-points, bands at 10 k-points) to 18 s (48 k-points, bands at 4 k-points) on 4 vCPUs (AMD EPYC), summing to 36 s.", "Our DFT code, HSE06 single point with band energies (20 atoms, 24 k-points, bands at 5 k-points): 73 s on 32 vCPUs (AMD EPYC).", "Our DFT code, r²SCAN DFPT Γ-point phonons, permittivity and Born charges with their ground state (20 atoms, 32 k-points, 108-point k-mesh for the density and further k-points of its own for the field's response): 1.8 min on 16 vCPUs (AMD EPYC).", "pydefect, finite-size charge corrections, 15 runs: 2 to 4 s each on 4 vCPUs, summing to 37 s.", "Its runs, timed or not, include those on the perfect crystal, and any on an element, but not those behind its hull of competing phases."]}}